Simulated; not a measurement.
{"formula": "SrMnRuAs2", "space_group": "I-4m2", "property": "electric field gradients and quadrupole couplings", "method": {"name": "r²SCAN", "program": "dft", "known_error": "In our tests on 74 crystals, none a known magnet or with a U, 83 quadrupole couplings lay typically 10% from the measured ones, but small ones can be far off, and in four salts with nearly degenerate d orbitals Fe's Mössbauer splittings were mostly 1.6 to 3 times too large."}, "notes": ["The gradients are for atoms at rest. Vzz is the tensor's principal value of largest size. A coupling is the size of eQVzz/h, for the isotope's tabulated quadrupole moment Q (Stone, IAEA, INDC(NDS)-0833, 2021).", "The remaining notes are on the crystal's structure and ground state.", "r²SCAN can give a metal moments that are too large, or that the real one lacks, and can choose the wrong order."], "caution": "Some of these results are doubtful; see the notes after them.", "values": {"sites": {"Sr": {"Vzz_1e21_V_per_m2": -2.26, "asymmetry": 0.51, "isotope": "87Sr", "quadrupole_coupling_size_MHz": 16.7, "highest_NQR_line_MHz": 2.72}, "Mn": {"Vzz_1e21_V_per_m2": 3.22, "asymmetry": 0.64, "isotope": "55Mn", "quadrupole_coupling_size_MHz": 25.7, "highest_NQR_line_MHz": 7.21}, "Ru": {"Vzz_1e21_V_per_m2": 2.51, "asymmetry": 0.2, "isotope": "101Ru", "quadrupole_coupling_size_MHz": 27.9, "highest_NQR_line_MHz": 8.3}, "As": {"Vzz_1e21_V_per_m2": -5.69, "asymmetry": 0.21, "Vzz_axis": "at right angles to c", "isotope": "75As", "quadrupole_coupling_size_MHz": 42.8, "highest_NQR_line_MHz": 21.5}}}, "structure": {"cell": {"a": 4.011, "c": 12.456}, "sites": [["Sr", "2a", 0, 0, 0], ["Mn", "2c", 0, 0.5, 0.25], ["Ru", "2d", 0, 0.5, 0.75], ["As", "4e", 0, 0, 0.3653]], "relaxed_in": "r²SCAN", "starting_structure": "a calculated one from the Open Quantum Materials Database"}, "ground_state": {"method": "r²SCAN", "program": "dft", "energy_above_hull_meV_per_atom": 104, "magnetic_order": "antiferromagnetic"}, "notes_on_the_results": {"notes": ["By Löwdin's projections, As's p orbital along the axis of Vzz holds 1.35 electrons, and the two across it 1.22 each on average. These counts move charge from anions to cations, so they compare only between sites with like neighbours, and to about 0.03 electron. In our tests an imbalance of under 0.2 electron followed the gradient poorly.", "At Sr, Mn and Ru, a coarser mesh of k-points may change the gradient by up to a quarter, or by 0.04 × 10²¹ V/m² where it is small.", "The gradients are those of the magnetic state, whose order, uneven filling of the orbitals or slight distortion can give a site a gradient or an asymmetry that the structure's symmetry forbids. Where it makes a site's atoms differ, the largest is given. Vzz runs from −5.69 to −5.25 at As. An NQR line leaves out the hyperfine field of that order, which would split it.", "The remaining notes are on the crystal's structure and ground state.", "In its magnetic order, a distortion strains the crystal by up to 0.4% and shifts atoms by up to 0.02 Å, which is averaged out in the structure that is given."]}, "run_times": {"this_property": ["r²SCAN single point with electric field gradients, 2 runs (10 atoms, spin-polarised): 65 s (972 k-points) and 2.4 min (2,112 k-points) on 16 vCPUs (AMD EPYC).", "r²SCAN single point (10 atoms, 588 k-points, spin-polarised): 67 s on 16 vCPUs (AMD EPYC).", "Together these used 74 vCPU-minutes."]}}